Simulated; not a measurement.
{"material": "amorphous SiO₂/largely crystalline HfO₂ with an oxide layer of 75% Ho and 25% Ti", "family": "dipole layers between amorphous silica and largely crystalline hafnia", "design": {"dopant": "Ti", "codopant": "Ho", "share": 75}, "added_cations_1e14_per_cm2": {"Ho": 5.44, "Ti": 1.81}, "method": "Learned potentials made this structure. NEP89 quenched the two films, and PET-MAD relaxed them, and then, with every mass set to 25 u, melted the middle of the stack at 5000 K, held it at 3200 K for 4.5 ps, cooled it to 1400 K in 9 ps and then to 100 K, and relaxed it. r²SCAN in our DFT code at 500 eV (PAW, Γ point, dipole correction) then relaxed it for up to 12 steps, towards 0.12 eV/Å. Atoms tagged 0 stayed where the potentials put them, and those tagged 2 moved as one body. The undoped stacks' and crystalline oxides' values were calculated beforehand in our DFT code, with the same PAW files. A threshold shift is the vacuum step of a blank, which is the same stack with a layer of HfO₂, less this stack's. The learned potential is poor for open 4f shells, so it melted Y in place of Ho, and only the DFT relaxation tells the two apart. There Ho is trivalent, with its 4f electrons held in the core, so their levels are left out of the gap.", "check_against_measurements": "This method missed its check: for six elements, differences between mean shifts were 0.32 V off, where 0.25 was allowed and predicting no change gives 0.44. That supports a large change's direction, and not its size. The other quantities are unchecked. No measured shift was compared for Ho. Measured with Ti alone, in other stacks: about +0.25 V for 1 nm of its oxide (Maeng et al., Applied Physics Letters 96, 082905, 2010).", "limits": "There is no silicon channel, gate metal or fixed charge, and the layer was put at the interface by hand. The potentials have no explicit long-range electrostatics. PET-MAD's energies favour large dipoles more than r²SCAN's do, so it probably exaggerates differences between layers. The slab's free faces can set its gap. The melt's height is fixed by an assumed volume for each oxide, which the added thickness mostly repeats.", "note": "This is one small glass. Its step scatters from glass to glass by 0.6 to 1.2 V, depending on the layer, so only the mean of many is a prediction. A state's shares are as our DFT code divides it among the atoms, and another division would give other shares.", "caution": "Some of these results are doubtful; see the notes after them.", "zero_of_the_shifts": "The blank only adds HfO₂ to HfO₂, which should shift nothing, yet its vacuum step lies 0.26 ± 0.05 V from that of the stack with no layer, for an unknown cause. So the zero of these shifts is unsure by about that much, and those from the blank were mostly more negative than the measured ones. This layer's mean shift is negative from the blank and positive from the stack with no layer, so the calculation doesn't show which way it moves a threshold.", "threshold_shift_of_all_cells_V": {"mean": -0.199, "standard_error": 0.074, "cells": 127, "mean_from_the_stack_with_no_layer": 0.061}, "r2SCAN": {"vacuum_step_hafnia_less_silica_eV": -0.607, "slab_gap_eV": 3.689, "highest_filled_state_shares": {"O": 0.93, "Si": 0.0, "Hf": 0.06, "Ho": 0.0, "Ti": 0.0}, "lowest_empty_state_shares": {"O": 0.25, "Si": 0.0, "Hf": 0.05, "Ho": 0.08, "Ti": 0.61}, "threshold_shift_V": -0.953, "largest_force_left_eV_per_angstrom": 0.049, "dopants": {"Ho": {"effective_coordination_number": 5.21, "oxygen_bond_angstrom": 2.247, "share_of_its_oxygens_on_Si": 0.44, "share_of_its_oxygens_on_Hf": 0.48}, "Ti": {"effective_coordination_number": 4.3, "oxygen_bond_angstrom": 1.849, "share_of_its_oxygens_on_Si": 0.33, "share_of_its_oxygens_on_Hf": 0.33}}, "Si_O_Si_bridges": 41, "oxygens_on_one_Si": 13, "O_O_bonds": 0}, "structure_from_the_learned_potentials": {"cell_angstrom": [10.5, 10.5, 29.0], "elements": "O O Si O O O O Si Si O O Si O O O Si O O Si Si Si O O Si O O O Si O O Si Si O O O O O Si Si O O O Si Si O O Si O O Si O O O O O O O O O Si O Si Si O O O O Si Si O O Si O Hf O Hf O Hf Hf O O Hf Hf O O O O Hf O O O O O O O Hf O Hf O Hf O Hf O O Hf O O Hf O O O Hf O Hf O O O O O Hf O O O Hf O O O O Hf Hf O Hf Hf Hf O O O Hf O O O O O Hf Ho Ho O Ti Ho O O O O O Ho O O Ho O O O O Ho Ti O", "tags": "011101000101001110010010000011001100010010101110111010100001101011110111112211121121222211222112111112122111222222221111121112121221121222211222111111111111111111111", "positions_angstrom": [[2.293, 9.936, 7.129], [7.679, 0.238, 10.14], [1.546, 6.886, 15.198], [2.92, 5.07, 10.84], [10.026, 10.475, 7.334], [7.324, 9.414, 12.469], [7.614, 9.796, 6.026], [3.198, 8.731, 6.535], [0.568, 2.601, 8.602], [4.748, 2.006, 13.633], [9.346, 1.275, 5.238], [7.386, 9.612, 14.129], [1.461, 1.271, 8.61], [9.196, 4.045, 5.369], [5.202, 6.189, 15.164], [6.5, 6.623, 9.666], [1.865, 5.451, 14.418], [6.15, 9.936, 8.181], [1.002, 10.329, 8.029], [6.858, 4.161, 11.173], [3.392, 6.002, 7.411], [3.493, 7.612, 7.688], [1.166, 2.939, 14.098], [0.441, 7.893, 5.735], [5.853, 1.203, 6.22], [0.282, 7.858, 7.376], [1.754, 5.787, 7.478], [6.083, 5.442, 6.677], [7.083, 8.094, 10.08], [5.017, 0.364, 10.521], [0.398, 6.431, 8.187], [9.341, 2.633, 6.158], [7.423, 5.471, 10.36], [5.31, 3.952, 10.641], [2.081, 8.043, 5.463], [0.166, 2.857, 7.06], [4.703, 9.292, 6.053], [4.267, 5.034, 9.986], [6.062, 10.117, 6.565], [10.09, 9.16, 5.154], [2.356, 2.51, 11.309], [6.029, 2.026, 8.68], [0.78, 4.403, 13.654], [9.2, 10.286, 5.929], [0.927, 9.436, 9.393], [1.106, 3.87, 9.426], [2.058, 8.808, 13.033], [9.614, 5.577, 7.591], [3.581, 8.413, 13.375], [1.771, 3.934, 10.93], [9.674, 2.135, 9.378], [6.267, 6.156, 8.12], [9.865, 5.036, 14.15], [4.55, 5.86, 6.21], [1.459, 8.19, 11.657], [10.116, 6.56, 5.223], [7.469, 5.895, 5.904], [5.995, 3.833, 6.681], [8.076, 2.392, 7.138], [6.079, 0.542, 9.382], [9.513, 1.074, 11.824], [9.087, 5.544, 6.014], [8.753, 1.652, 10.587], [3.85, 4.76, 8.381], [9.44, 8.756, 10.962], [0.3, 0.7, 15.885], [4.974, 6.49, 10.218], [0.422, 8.327, 10.433], [6.465, 2.39, 7.163], [7.641, 2.786, 10.845], [0.358, 6.836, 9.737], [7.894, 9.187, 10.983], [6.449, 4.518, 20.194], [6.567, 6.569, 16.6], [4.616, 0.375, 21.837], [8.108, 1.637, 23.416], [3.659, 2.53, 16.069], [0.017, 2.868, 18.838], [4.512, 8.309, 15.183], [6.354, 2.788, 23.845], [5.166, 5.068, 17.624], [8.157, 10.253, 19.497], [9.854, 4.222, 22.314], [1.212, 9.551, 17.854], [4.615, 5.624, 21.832], [9.861, 0.346, 23.79], [1.104, 0.38, 21.832], [4.61, 6.884, 23.413], [9.757, 1.2, 19.524], [7.594, 5.442, 18.165], [9.863, 8.037, 23.843], [8.111, 8.353, 22.03], [4.612, 8.351, 22.024], [6.056, 9.754, 20.138], [8.493, 10.259, 17.537], [4.608, 1.637, 23.416], [8.934, 9.818, 14.587], [4.462, 8.507, 19.118], [8.952, 3.27, 17.587], [6.634, 3.429, 18.258], [4.775, 2.989, 19.067], [1.105, 1.637, 23.415], [0.374, 6.803, 16.27], [1.105, 3.104, 22.023], [1.107, 6.888, 23.41], [9.855, 6.451, 19.017], [8.451, 7.279, 16.592], [9.479, 5.566, 17.187], [6.364, 0.346, 23.788], [4.608, 3.098, 22.021], [2.857, 5.595, 23.775], [9.86, 9.474, 22.316], [8.103, 5.63, 21.833], [2.856, 4.218, 22.311], [8.105, 3.103, 22.025], [1.099, 5.628, 21.83], [7.696, 4.93, 15.734], [2.728, 4.417, 20.213], [6.527, 8.374, 14.771], [1.229, 5.736, 19.619], [7.88, 8.276, 19.197], [2.858, 8.035, 23.841], [1.689, 1.667, 18.726], [4.524, 5.213, 19.648], [5.694, 6.971, 19.738], [6.358, 5.595, 23.789], [6.687, 0.454, 14.749], [6.358, 8.036, 23.846], [5.008, 1.098, 19.754], [6.363, 9.47, 22.319], [8.116, 0.379, 21.834], [1.049, 10.395, 19.634], [7.766, 6.524, 19.869], [6.356, 4.222, 22.316], [10.197, 4.2, 20.23], [9.855, 2.788, 23.843], [2.858, 0.345, 23.783], [8.109, 6.884, 23.417], [2.857, 2.786, 23.841], [5.18, 8.046, 17.231], [9.921, 9.372, 20.259], [1.11, 8.354, 22.019], [9.854, 5.596, 23.785], [2.861, 9.47, 22.316], [3.661, 1.084, 12.051], [9.964, 9.017, 16.493], [1.919, 10.422, 12.994], [8.212, 4.223, 14.161], [3.758, 4.777, 15.921], [7.051, 4.458, 12.747], [4.26, 0.03, 18.328], [6.339, 2.423, 16.51], [1.135, 8.164, 14.26], [3.07, 6.79, 19.221], [2.354, 0.762, 16.804], [8.764, 2.54, 14.32], [6.915, 1.579, 19.216], [8.313, 1.4, 16.149], [0.744, 4.534, 12.033], [2.868, 9.503, 20.219], [4.058, 10.312, 15.507], [0.906, 4.648, 17.909], [0.07, 1.108, 13.713], [5.032, 1.474, 15.28], [2.945, 7.127, 15.941]]}, "structure_after_r2SCAN": {"cell_angstrom": [10.5, 10.5, 29.0], "elements": "O O Si O O O O Si Si O O Si O O O Si O O Si Si Si O O Si O O O Si O O Si Si O O O O O Si Si O O O Si Si O O Si O O Si O O O O O O O O O Si O Si Si O O O O Si Si O O Si O Hf O Hf O Hf Hf O O Hf Hf O O O O Hf O O O O O O O Hf O Hf O Hf O Hf O O Hf O O Hf O O O Hf O Hf O O O O O Hf O O O Hf O O O O Hf Hf O Hf Hf Hf O O O Hf O O O O O Hf Ho Ho O Ti Ho O O O O O Ho O O Ho O O O O Ho Ti O", "tags": "011101000101001110010010000011001100010010101110111010100001101011110111112211121121222211222112111112122111222222221111121112121221121222211222111111111111111111111", "positions_angstrom": [[2.293, 9.936, 7.129], [7.642, 0.243, 10.089], [1.46, 6.73, 15.184], [2.889, 5.048, 10.852], [10.026, 10.475, 7.334], [7.227, 9.357, 12.33], [7.614, 9.796, 6.026], [3.198, 8.731, 6.535], [0.568, 2.601, 8.602], [4.573, 1.935, 13.529], [9.346, 1.275, 5.238], [7.252, 9.504, 13.975], [1.461, 1.271, 8.61], [9.196, 4.045, 5.369], [5.16, 5.998, 15.044], [6.468, 6.597, 9.668], [1.754, 5.338, 14.319], [6.15, 9.936, 8.181], [1.002, 10.329, 8.029], [6.804, 4.117, 11.139], [3.392, 6.002, 7.411], [3.493, 7.612, 7.688], [1.063, 2.829, 14.003], [0.441, 7.893, 5.735], [5.853, 1.203, 6.22], [0.282, 7.858, 7.376], [1.754, 5.787, 7.478], [6.083, 5.442, 6.677], [7.046, 8.078, 9.984], [4.961, 0.351, 10.49], [0.398, 6.431, 8.187], [9.341, 2.633, 6.158], [7.382, 5.447, 10.371], [5.272, 3.91, 10.588], [2.081, 8.043, 5.463], [0.166, 2.857, 7.06], [4.703, 9.292, 6.053], [4.233, 5.014, 9.99], [6.062, 10.117, 6.565], [10.09, 9.16, 5.154], [2.299, 2.482, 11.243], [6.029, 2.026, 8.68], [0.661, 4.298, 13.59], [9.2, 10.286, 5.929], [0.951, 9.422, 9.386], [1.093, 3.89, 9.388], [1.951, 8.719, 13.058], [9.614, 5.577, 7.591], [3.457, 8.24, 13.309], [1.73, 3.921, 10.905], [9.675, 2.124, 9.364], [6.267, 6.156, 8.12], [9.741, 4.881, 14.122], [4.55, 5.86, 6.21], [1.319, 8.147, 11.685], [10.116, 6.56, 5.223], [7.469, 5.895, 5.904], [5.995, 3.833, 6.681], [8.076, 2.392, 7.138], [6.042, 0.546, 9.375], [9.487, 1.004, 11.772], [9.087, 5.544, 6.014], [8.737, 1.63, 10.559], [3.85, 4.76, 8.381], [9.384, 8.76, 10.842], [0.107, 0.596, 15.843], [4.942, 6.466, 10.216], [0.378, 8.32, 10.405], [6.465, 2.39, 7.163], [7.64, 2.775, 10.809], [0.345, 6.825, 9.728], [7.845, 9.175, 10.876], [6.223, 4.138, 19.988], [6.429, 6.334, 16.565], [4.356, -0.065, 21.618], [7.848, 1.197, 23.197], [3.473, 2.301, 15.962], [-0.21, 2.475, 18.622], [4.446, 8.125, 15.079], [6.094, 2.348, 23.626], [4.982, 4.761, 17.43], [7.911, 9.869, 19.25], [9.594, 3.782, 22.094], [1.01, 9.256, 17.607], [4.355, 5.184, 21.612], [9.601, -0.094, 23.571], [0.845, -0.06, 21.613], [4.35, 6.444, 23.194], [9.529, 0.806, 19.306], [7.43, 5.132, 18.024], [9.604, 7.597, 23.624], [7.851, 7.913, 21.811], [4.353, 7.911, 21.805], [5.808, 9.368, 19.93], [8.281, 9.929, 17.303], [4.349, 1.197, 23.197], [8.8, 9.697, 14.452], [4.237, 8.148, 18.971], [8.662, 2.885, 17.462], [6.479, 3.099, 18.103], [4.565, 2.642, 18.862], [0.846, 1.197, 23.196], [0.283, 6.587, 16.237], [0.845, 2.664, 21.804], [0.847, 6.448, 23.191], [9.652, 6.106, 18.9], [8.325, 6.994, 16.39], [9.317, 5.292, 17.025], [6.105, -0.094, 23.568], [4.348, 2.658, 21.802], [2.598, 5.155, 23.556], [9.601, 9.034, 22.097], [7.844, 5.19, 21.614], [2.597, 3.778, 22.092], [7.846, 2.663, 21.806], [0.84, 5.188, 21.611], [7.56, 4.649, 15.66], [2.48, 3.999, 19.996], [6.402, 8.258, 14.581], [1.013, 5.347, 19.436], [7.602, 7.895, 18.897], [2.598, 7.595, 23.622], [1.491, 1.305, 18.618], [4.28, 4.814, 19.436], [5.468, 6.586, 19.558], [6.099, 5.155, 23.57], [6.542, 0.334, 14.563], [6.098, 7.596, 23.627], [4.782, 0.772, 19.578], [6.104, 9.03, 22.1], [7.856, -0.061, 21.615], [0.8, 10.008, 19.422], [7.546, 6.194, 19.719], [6.097, 3.782, 22.096], [9.942, 3.777, 20.017], [9.596, 2.348, 23.624], [2.598, -0.095, 23.564], [7.85, 6.444, 23.198], [2.597, 2.346, 23.622], [5.057, 7.825, 17.103], [9.659, 8.969, 20.03], [0.85, 7.914, 21.8], [9.595, 5.156, 23.566], [2.601, 9.03, 22.097], [3.53, 1.004, 11.981], [9.789, 8.758, 16.277], [1.843, 10.338, 13.015], [8.098, 4.027, 14.091], [3.694, 4.563, 15.681], [6.916, 4.365, 12.717], [3.978, -0.288, 18.19], [6.151, 2.179, 16.33], [1.046, 8.073, 14.309], [2.85, 6.384, 19.026], [2.206, 0.523, 16.704], [8.676, 2.352, 14.233], [6.687, 1.197, 18.997], [8.144, 1.144, 16.001], [0.648, 4.479, 11.972], [2.591, 9.052, 20.012], [3.937, 10.115, 15.389], [0.638, 4.286, 17.706], [-0.023, 1.008, 13.696], [4.852, 1.3, 15.163], [2.896, 6.896, 15.86]]}, "notes_on_the_results": {"known_limit": "Where our DFT code holds a lanthanide's 4f shell in the core, it uses pslibrary's PAW files with an added f projector. That projector was set by agreement with VASP, so a repeat in VASP isn't wholly independent. "}, "run_times": ["melt and quench of 2 cells with the learned potential PET-MAD, 64 runs (165 atoms): 2,099 to 6,058 s each on 4 vCPUs (AMD EPYC, Intel Xeon).", "r²SCAN relaxation in our DFT code, 128 runs (165 atoms): 140 to 911 s each on 16 vCPUs (AMD EPYC, Intel Xeon).", "HSE06 single point in our DFT code, 4 runs (165 atoms): 481 to 736 s each on 16 vCPUs (AMD EPYC)."]}